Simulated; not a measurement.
{"formula": "C20H14O2", "space_group": "P-1", "property": "point defect", "of": {"defect": "S on O's site"}, "method": {"name": "DD-RSH-CAM supercell at one k-point, with the atoms held where r²SCAN+rVV10 left them after a search in PBEsol, and corrected for its size", "program": "VASP 6.6.1, with our DFT code for the band gap and the permittivities, and pydefect 0.10.1 for the correction"}, "notes": ["Charges from +2 to −2 were calculated, in a supercell of 108 atoms whose images lie 9.9 Å apart. There, at one mean-value k-point, away from Γ, VASP relaxed 17 defect structures with PBEsol, and then, with r²SCAN+rVV10, the best at each charge that the defect held. A relaxation stops, often at its first step in the second functional, once it is predicted to gain under 4 meV more in the first or 8 meV in the second, and that gain is counted. One that runs out of steps may have up to 50 meV left. The size correction (after Kumagai and Oba) uses a static permittivity of 2.8 to 4.4 by axis.", "An electron that might trap itself beside it wasn't sought. Only the nearest neighbours are listed, so longer bonds may be left out.", "In our tests on nine oxides of Zn, Cd or main-group metals, DD-RSH-CAM's gap was always wider than the measured one, by 0.7 eV on average. So this gap may be too wide, and levels may lie nearer one edge or both than is given.", "The remaining notes are on the crystal's structure and ground state.", "In a crystal of molecules, the gap in r²SCAN+rVV10 was typically 35 to 45% narrower than by G₀W₀ in our tests."], "caution": "Some of these results are doubtful; see the notes after them.", "values": {"host_band_gap_eV": 4.95, "stable_charges": [1, 0], "further_charges_may_be_stable": true, "transition_levels": [{"charges": "+1/0", "above_valence_band_eV": 0.94, "below_conduction_band_eV": 4.01}]}, "structure": {"cell": {"a": 6.359, "b": 7.184, "c": 8.686, "alpha": 68.93, "beta": 82.37, "gamma": 63.92}, "sites": [["C", "2i", 0.0099, 0.1834, 0.1372], ["C", "2i", 0.0321, 0.2068, 0.2852], ["C", "2i", 0.1636, 0.213, 0.0104], ["C", "2i", 0.2087, 0.262, 0.3074], ["C", "2i", 0.2454, 0.2656, 0.4713], ["C", "2i", 0.3407, 0.2658, 0.0328], ["C", "2i", 0.3538, 0.589, 0.3617], ["C", "2i", 0.363, 0.2909, 0.1799], ["C", "2i", 0.3753, 0.3898, 0.4825], ["C", "2i", 0.4787, 0.6972, 0.3788], ["H", "2i", 0.0836, 0.8211, 0.6144], ["H", "2i", 0.1258, 0.862, 0.878], ["H", "2i", 0.1479, 0.1945, 0.8943], ["H", "2i", 0.2342, 0.6616, 0.2568], ["H", "2i", 0.4621, 0.2867, 0.9354], ["H", "2i", 0.463, 0.8519, 0.2863], ["H", "2i", 0.5051, 0.326, 0.1981], ["O", "2i", 0.1784, 0.1618, 0.5972]], "relaxed_in": "r²SCAN+rVV10", "starting_structure": "a measured one from the Crystallography Open Database"}, "ground_state": {"method": "r²SCAN+rVV10", "program": "our DFT code", "energy_above_hull_meV_per_atom": 198, "magnetic_order": "none"}, "notes_on_the_results": {"notes": ["VASP then ran DD-RSH-CAM on five of the defect's structures and on the perfect cell, with the atoms held. Those are the states that were stable in r²SCAN or might become so, and the hybrid hasn't tested any other charge. The valence-band top is the perfect cell's highest level, moved by r²SCAN's step from its k-point to the true top, and the gap of 4.9 eV is DD-RSH-CAM's by our DFT code. DD-RSH-CAM's share of exact exchange falls from 100% at short range to 32% at long range, which is the inverse of the crystal's electronic permittivity, and is half way between at 0.4 Å.", "A charge of −1 isn't counted, since its last carriers may belong to the host, and stay near the defect only in so small a cell. But it may be a real state of the defect.", "As the Fermi level rises through the gap, the defect's charge seems to go from +1 to 0, then −1. (+1/0) lies 0.94 eV above the valence-band top and 4.01 eV below the conduction-band bottom. (0/−1) isn't settled, and came out 4.45 eV above the valence-band top and 0.50 eV below the conduction-band bottom.", "Counting from the valence-band top, the study from r²SCAN+rVV10's energies, in HSE06's gap of 3.6 eV, has (+1/0) at 0.40 eV. That puts (+1/0) 3.18 eV below HSE06's conduction-band bottom.", "At a charge of 0, it has 1 C at 1.64 Å, where O had 1 C at 1.23 Å, and lies 0.3 Å off the site. At a charge of −1, with one unpaired electron and 32% of the atoms' spin on one C and one S, it has 1 C at 1.68 Å, where O had 1 C at 1.23 Å, and lies 0.4 Å off the site. At a charge of +1, with one unpaired electron and 75% of the atoms' spin on one S, it has 1 C at 1.65 Å, where O had 1 C at 1.23 Å, and lies 0.3 Å off the site.", "At a charge of +1, DD-RSH-CAM leaves a force of 1.6 eV/Å, net of any in the perfect cell, on an atom, so that state might gain up to some tenths of an eV by relaxing.", "The remaining notes are on the crystal's structure and ground state.", "Its volume ends 9% smaller than in the measured structure from which it began. The calculation leaves out thermal and zero-point expansion."], "on_the_method": {"known_error": "This sort of defect wasn't checked systematically, but donors' levels deeper than 0.1 eV were 0.4 eV from measured ones on average, and anion vacancies' 0.2 eV."}}, "run_times": {"this_property": ["Our DFT code, r²SCAN DFPT permittivity and Born charges with their ground state (36 atoms, 60 k-points, further k-points of its own for the field's response): 28 s on 16 vCPUs (Intel Xeon).", "Our DFT code, RPA@r²SCAN dielectric matrix at one q-point with its ground state (36 atoms, 4 k-points, 1,387 empty bands, 150 eV screening cutoff): 91 s on 16 vCPUs (Intel Xeon).", "Our DFT code, DD-RSH-CAM single point (36 atoms, 32 k-points): 3.3 min on 16 vCPUs (Intel Xeon).", "Our DFT code, DD-RSH-CAM's screened stand-in single point with band energies (36 atoms, 32 k-points, bands at 1 k-point): 3.5 min on 16 vCPUs (Intel Xeon).", "Our DFT code, r²SCAN single point, 2 runs (36 atoms): 6 s (32 k-points) and 9 s (120 k-points) on 16 vCPUs (AMD EPYC).", "Our DFT code, r²SCAN single point with band energies, 4 runs (36 atoms): from 8 s (32 k-points, bands at 38 k-points) to 12 s (32 k-points, bands at 118 k-points) on 16 vCPUs (AMD EPYC), summing to 37 s.", "Our DFT code, HSE06 single point with band energies (36 atoms, 32 k-points, bands at 1 k-point): 3.3 min on 16 vCPUs (AMD EPYC).", "Our DFT code, r²SCAN DFPT Γ-point phonons, permittivity and Born charges with their ground state (36 atoms, 60 k-points, further k-points of its own for the field's response): 89 s on 16 vCPUs (AMD EPYC).", "pydefect, finite-size charge corrections, 22 runs: 2 to 3 s each on 4 vCPUs, summing to 46 s.", "Its runs, timed or not, include those on the perfect crystal, and the semilocal search for the defect's structures."]}}